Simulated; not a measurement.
{"formula": "Pb(OH)I", "space_group": "Pnma", "property": "point defect", "of": {"defect": "S on O's site"}, "method": {"name": "r²SCAN supercell at one k-point, searched from several starting structures in PBEsol, relaxed in VASP, given its energies by single points in our DFT code, corrected for its size, and set against HSE06's band edges", "program": "VASP 6.6.1 for the supercells' structures, with our DFT code for their energies, our DFT code for the band edges and the permittivity, and pydefect 0.10.1 for the correction", "known_error": "This sort of defect wasn't checked systematically, but donors' levels deeper than 0.1 eV were 0.4 eV from measured ones on average, and anion vacancies' 0.6 eV, and localised holes were up to 0.8 eV too deep; formation energies were 0.5 eV off for Schottky and Frenkel pairs, nearly all in halides, and a like calculation of neutral oxygen vacancies was 0.8 eV off. All those tests but the oxygen vacancies' had VASP's energies for the supercells, and not our DFT code's. The cells weren't relaxed again in our DFT code, which would usually change the energies only slightly. A capture's relaxation and emission peak are more sensitive to that."}, "notes": ["Charges from +4 to −2 were calculated, in a supercell of 64 atoms whose images lie 11.6 Å apart. There, at one mean-value k-point, away from Γ, VASP relaxed 30 defect structures with PBEsol, and then, with r²SCAN, the best at each charge that the defect held. A relaxation stops, often at its first step in the second functional, once it is predicted to gain under 4 meV more in the first or 8 meV in the second, and that gain is counted. One that runs out of steps may have up to 50 meV left. The size correction (after Kumagai and Oba) uses a static permittivity of 16 to 40 by axis.", "The remaining notes are on the crystal's structure and ground state.", "The gap in r²SCAN is typically 20 to 30% too narrow, by our tests.", "With spin–orbit coupling a gap in r²SCAN is usually too narrow, so it needn't be nearer the real one than the gap without."], "caution": "Some of these results are doubtful; see the notes after them.", "structure": {"cell": {"a": 7.915, "b": 4.233, "c": 10.557}, "sites": [["Pb", "4c", 0.1803, 0.25, 0.0794], ["O", "4c", 0.3858, 0.25, 0.4656], ["H", "4c", 0.3146, 0.25, 0.3911], ["I", "4c", 0.4483, 0.25, 0.8189]], "relaxed_in": "r²SCAN", "starting_structure": "a measured one from the Crystallography Open Database"}, "values": {"host_band_gap_eV": 3.68, "stable_charges": [2, 1, 0, -2], "transition_levels": [{"charges": "+2/+1", "above_valence_band_eV": 0.56, "below_conduction_band_eV": 3.13}, {"charges": "+1/0", "above_valence_band_eV": 0.6, "below_conduction_band_eV": 3.08, "kind": "hole localised at the defect"}, {"charges": "0/-2", "above_valence_band_eV": 3.12, "below_conduction_band_eV": 0.56}], "formation_energy_with_fermi_level_at_valence_band_top_eV": {"+4": null, "+3": 0.43, "+2": 0.28, "+1": 0.84, "0": 1.44, "-1": 5.09, "-2": 7.69}, "formation_energy_with_fermi_level_in_mid_gap_eV": 1.44, "growth_for_these_energies": {"chemical_potentials_from_elements_at_0_K_eV": {"S": -0.84, "O": -2.08}, "in_equilibrium_with": ["I₂ gas at 1000 K and 1 bar", "solid PbS from the Materials Project", "solid Pb₃O₂(OH)I (structure by analogy)"]}, "unpaired_electrons": {"+2": 0, "+1": 1, "0": 0, "-2": 0}, "capture_of_a_carrier": {"charge_before": 1, "captures": "electron", "zero_phonon_line_eV": 3.08, "relaxation_energy_eV": 1.02, "mean_phonon_energy_meV": 30, "huang_rhys_factor": null, "classical_barrier_to_nonradiative_capture_eV": 1.05, "emission_peak_if_radiative_eV": 2.07, "emission_width_at_300_K_eV": 0.57}}, "ground_state": {"method": "r²SCAN", "program": "our DFT code", "energy_above_hull_meV_per_atom": 0, "magnetic_order": "none"}, "notes_on_the_results": {"notes": ["Aligned by the mean electrostatic potential, HSE06's valence-band top lies 0.34 eV below r²SCAN's, and its conduction-band bottom 0.11 eV above r²SCAN's, whose gap is 3.23 eV with the supercell's settings. These values leave out spin–orbit coupling, which narrows the ground state's gap by 0.61 eV. Unless it is said below, a deep level stays put while those edges move, so its depth changes by that edge's shift.", "The formation energies and levels are from single points in our DFT code with r²SCAN, at the same k-point, on the structures that VASP relaxed: the perfect cell's and the defect's at charges of +4, +3, +2, +1, 0, −1 and −2, and also as the trapped hole distorts it. The elements' energies are our DFT code's too, as the chemical potentials are. The structures, the spins, the orbitals that decide which states count and the relaxation that follows a capture are VASP's. So are r²SCAN's own gap and band edges above, and the energy by which the perfect crystal traps a carrier, which therefore compares only roughly with the energies here.", "At the level (+1/0) the hole is localised on and around one I (one with 3 Pb neighbours). Its energy is taken from the orbital that it empties, in the distorted cell with that orbital filled, since r²SCAN would spread it out, and moves with the valence-band top from r²SCAN to HSE06. The level (0/−2) takes more than one electron at once (negative U), and there the charge −1 lies 0.53 eV higher.", "At a charge of 0, it has 1 H at 1.34 Å, where O had 1 H at 0.97 Å, and lies 0.3 Å off the site, and one H atom has moved 0.7 Å away from the defect's site. At a charge of +2, it has 1 H at 1.38 Å and 1 O at 1.67 Å, where O had 1 H at 0.97 Å, and lies 1.1 Å off the site, and one H atom has moved 1.9 Å off its site. At a charge of −2, it has 3 Pb at 2.61 to 2.66 Å and 1 H at 2.86 Å, where O had 1 H at 0.97 Å and 3 Pb at 2.38 to 2.49 Å, and lies 0.5 Å off the site, and one H atom has moved 2.4 Å away from the defect's site. At a charge of +1 the defect has the localised hole. 45% of its orbital is on one I, with 35% on one S, 6% on one Pb and 6% on another I, up to 6.1 Å away. The first I's 3 bonds to Pb, of 3.42 to 3.50 Å, lengthen by between 0.11 and 0.48 Å. The I moves 0.45 Å relative to those neighbours. Of the atoms that hold it, one I and one S close from 3.86 to 3.14 Å. Farther out, one H at 3.35 Å moves most, by 1.00 Å.", "At a charge of +4 it or the atoms near it can rearrange, but the best such structure that was found didn't come out stable: it has 1 H at 1.38 Å and 1 O at 1.68 Å, where O had 1 H at 0.97 Å, and lies 1.5 Å off the site, and one H atom has moved 2.2 Å off its site.", "By these energies the crystal can't form from H₂, I₂ and O₂ at 1000 K and 1 bar (−0.71 eV for H, −1.06 eV for I and −1.10 eV for O), so the growth that needs the least of those gases is taken, whether or not it is the best.", "At a charge of +1 the defect can capture an electron from the conduction-band bottom, which frees 3.08 eV. The atoms then move, by 11.0 amu^½ Å in mass-weighted distance, and give 1.02 eV to phonons, so the emission peaks at 2.07 eV. Of that relaxation, 0.24 eV is the correction for the cell's size, mostly for the ions' polarisation beyond it. The motion and its forces are only those within the cell. By the forces that set off that motion, the phonons' mean energy is 30 meV, and so the Huang–Rhys factor is 34. That makes the band 0.41 eV wide at half its height in the cold, and 0.57 eV at 300 K. The two states' parabolas cross 1.1 eV up, which is the classical barrier to capture without light. Any error in HSE06's gap passes into these energies. Stiff modes rule the phonons' mean energy, and far softer ones the atoms' motion, so that Huang–Rhys factor can't be trusted. In our tests in GaN, this method's emission peaks were 0.15 to 0.9 eV too low.", "At a charge of +4 at least one starting structure didn't settle, or rearranged the whole cell, and is left out.", "By this method a hole also traps itself in the perfect crystal, by 0.36 eV, so no more than the rest of its depth binds it to the defect.", "The supercell's shape and volume were held, and the strain around this S reaches its images, so the formation energies may be too high or too low.", "The size correction reaches 1.8 eV, so the energy at a charge of +4 is less sure. The charge +1 is stable by only 0.02 eV, which is within this method's error, so it may not be stable at all. An electron that might trap itself beside it wasn't sought. Only the nearest neighbours are listed, so longer bonds may be left out. In such a compound of Pb, HSE06's gap may be too wide as well as too narrow, and the levels' depths err with it. The edges' error also passes into the formation energies of charged states, and of those with a shallow or localised carrier.", "With two or more holes, this defect may have a lower structure than the search found, since the atoms around it can then bond or move in more ways than were tried. So the values that this is likeliest to change aren't given, and the others are for the structures that were found."]}, "run_times": {"this_property": ["Our DFT code, r²SCAN single point, 11 runs: from 9 s (16 atoms, 36 k-points) to 1.9 min (64 atoms, 1 k-point, spin-polarised, charged cell) on 4 vCPUs, summing to 12 min.", "Our DFT code, HSE06 single point with band energies (16 atoms, 20 k-points, bands at 7 k-points): 76 s on 16 vCPUs (Intel Xeon).", "Our DFT code, r²SCAN single point with band energies (16 atoms, 72 k-points, bands at 4 k-points): 9 s on 4 vCPUs (AMD EPYC).", "Our DFT code, r²SCAN DFPT Γ-point phonons, permittivity and Born charges with their ground state (16 atoms, 36 k-points, further k-points of its own for the field's response): 45 s on 16 vCPUs (AMD EPYC).", "Our DFT code, r²SCAN DFPT Γ-point phonons with their ground state (16 atoms, 120 k-points): 45 s on 16 vCPUs (AMD EPYC).", "pydefect, finite-size charge corrections, 52 runs: 2 to 8 s each on 4 vCPUs (AMD EPYC), summing to 2.7 min.", "Our DFT code, r²SCAN single point with band energies (16 atoms, 72 k-points, bands at 14 k-points): 35 s on 4 vCPUs (Intel Xeon).", "Its runs, timed or not, include those on the perfect crystal, and any on an element, but not those behind its hull of competing phases."]}}